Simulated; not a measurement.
{"step": "SiH2I2* → SiHI2* + H*", "covered_by": "I*, 7 in the cell, or 5.6 a nm²", "face": "tetragonal WSi₂(112)", "about": "Part of a network of reactions for the thermal atomic layer deposition of WSi2 on itself. The slab was cut from the crystal at rev-vdW-DF2's lattice (a = 3.226, c = 7.858 Å), and is 8.4 Å thick, with its lowest 57% of atoms held and Si outermost. In rev-vdW-DF2 it had the lowest surface energy of 19 endings of 9 low-index faces that aren't polar, each in its smallest cell, at chemical potentials midway between those of the film's equilibria with its two neighbouring solids. In rev-vdW-DF2's tests of this slab with Cl, CO and an adatom, a finer k-mesh than the energies' moved an energy of adsorption by up to 0.005 eV (0.3%), a wider cell (where the site was the same) by 0.04 eV (2.4%), and more held layers by 0.09 eV (5.5%), where the percentages are of those energies' mean size. Its outer atoms shift off their symmetric places, in patterns that lie within 0.02 eV a cell of one another. The film is taken to be this form of the crystal, though it may grow in another, or be amorphous.", "method": "Plane-wave PAW DFT in our DFT code. rev-vdW-DF2 made the structures and vibrations, from starts that learned potentials proposed, and r²SCAN+rVV10, optB88-vdW and RPBE are single points on those structures. optB88-vdW is close kin to rev-vdW-DF2, so their agreement shows little. RPBE has no dispersion, so it binds large fragments too weakly, to the slab and to each other. A star marks what is adsorbed. Energies are electronic, with no zero-point energy unless they say so. PET-MAD ran with D3 dispersion. The slab is W24Si60, with its lowest 48 atoms held, in a cell of 1.24 nm² by 27.5 Å, with a dipole correction. Its k-mesh is 2×2 shifted for structures and 3×3 for energies, which are extrapolated from a Gaussian smearing of 0.2 eV. Each energy had a search for lower electronic states. rev-vdW-DF2's also tested for a magnet, and the other methods have spin only where it found one. In a bond or a structure the slab's atoms are marked (s) and the layer's (l), and z is from the slab's highest atom under the layer alone. Atoms count as bonded within 1.22 times the sum of their covalent radii plus 0.1 Å, and hollows of different stacking aren't told apart. Wavenumbers are with the slab held still, so by the reduced mass the stretch of a bond to one of its atoms is too low, by up to about half where that atom is much the lighter. The layer is held still too, so the stretch of a heavy atom's bond to one of its light atoms can be several times too low. The layer's copies are spectators, and whatever the equation names is added to them. Every structure has that same count, which stay whole on the slab but are arranged anew, and its energy is taken against the layer alone, as its own search arranged it, which needn't be the lowest way. What is added can squeeze the spectators into the rest of a small cell, which can cost more than on a wide face at this coverage. Only a metal atom that is added, bare or in a complex, may bond to spectators, and not if one of its ligands is their like. Any other bond to one counts as another species, and so as another step. Whether such a layer would form, or last at a process's temperature, isn't tested here. Each reactant and product is at its lowest found, in a cell of its own with the whole layer. But SiH2I2* was sought by landing the free molecule, so a lower form may lie behind a barrier. A path may pass through such a form, and the values still count from the given one.", "the_layer_alone_in_rev-vdW-DF2": {"copies_by_their_bonds": {"I to 1 Si": 6, "I to 2 Si and 1 W": 1}, "it_rebuilds_the_face": "It moves atoms of the slab by up to about 1.4 Å."}, "search": "The learned potential PET-MAD began 18 scans and 40 guesses with the bonds half made, tried tops in 96 further arrangements of the spectators, and refined the lowest. DFT tried 2 of its lowest paths, and a lower one may exist. Moves between sites, of the spectators too, are taken to be faster than the step.", "known_errors": ["Against 15 barriers of small molecules on Ru, Rh, Ir and NiAl, derived from measurements (three are those of functionals that match molecular beams, one of them RPBE), the mean absolute error was 0.41 eV (46% of the mean size) in rev-vdW-DF2, 0.50 (55%) in r²SCAN+rVV10, 0.35 (39%) in optB88-vdW and 0.16 (18%) in RPBE. On average rev-vdW-DF2 put the 7 from the gas 0.56 eV (77%) too low, the 5 splittings on the surface 0.29 eV (31%) too low and the 3 recombinations 0.28 eV (22%) too high. In rev-vdW-DF2, 29 differences between them of over 0.2 eV (0.87 on average) were 58% off, and 86% had the right sign. So rev-vdW-DF2 missed our pass mark (0.2 eV and 25%, with differences under 50% off and 85% right in sign). RPBE met it. Trends between faces are barely tested. No measured case had a halogen, a precursor or a large ligand, or was on Mo or a silicide.", "That check is of clean faces. Among spectators only two values were checked, water's binding among O on Ru and CO's barrier to burning among O on Rh (with 0.44 of a layer, against the measured 0.5), and the mean absolute error was 0.18 eV (20% of the mean size) in rev-vdW-DF2, 0.33 (37%) in r²SCAN+rVV10, 0.18 (21%) in optB88-vdW and 0.27 (30%) in RPBE. These are too few for a pass.", "A lower arrangement may exist. A fragment that is no step's reactant has seldom had such a start.", "Of 161 random states and tops on covered faces, a search twice as long from another seed found one lower by over 0.1 eV for 29 (18%), by 1.12 eV at most, and only a higher one for 25. It found one for 1 of the 2 that had none.", "In 14 random cases with no spin in the narrower cells, VASP's r²SCAN+rVV10 gave the saddles' heights over their two ends within 0.008 eV of this program's on average (1.0% of their mean size), and 0.04 eV at worst."], "outcome": "The top is a saddle that was converged on DFT's forces, with a negative curvature along its mode. DFT relaxations from its two sides gave the structures before and after it. Those could stop at 0.05 eV/Å, so either may be a shelf and no true minimum.", "top_above_the_reactants_eV": {"covered": {"r²SCAN+rVV10": 2.51, "optB88-vdW": 2.45, "RPBE": 3.52}, "clean": {"rev-vdW-DF2": 0.18, "r²SCAN+rVV10": 0.25, "optB88-vdW": 0.22, "RPBE": 0.28}}, "top_above_the_free_molecule_eV": {"covered": {"r²SCAN+rVV10": 1.96, "optB88-vdW": 1.81, "RPBE": 3.78, "signs": "agree"}, "clean": {"rev-vdW-DF2": -0.45, "r²SCAN+rVV10": -0.41, "optB88-vdW": -0.48, "RPBE": 0.46}}, "top_above_the_products_eV": {"covered": {"r²SCAN+rVV10": 2.3, "optB88-vdW": 2.0, "RPBE": 2.16}, "clean": {"rev-vdW-DF2": 1.5, "r²SCAN+rVV10": 1.71, "optB88-vdW": 1.53, "RPBE": 1.55}}, "reaction_energy_eV": {"covered": {"rev-vdW-DF2": 0.29, "r²SCAN+rVV10": 0.21, "optB88-vdW": 0.45, "RPBE": 1.36, "range": "1.15 eV, 199% of their mean size (0.24 eV without RPBE)", "signs": "agree"}, "clean": {"rev-vdW-DF2": -1.31, "r²SCAN+rVV10": -1.46, "optB88-vdW": -1.31, "RPBE": -1.27}}, "rise_of_the_top_from_the_clean_face_eV": {"r²SCAN+rVV10": 2.38, "optB88-vdW": 2.29, "RPBE": 3.32, "signs": "agree"}, "rates": {"about": "By transition-state theory, at kT/h over the highest in free energy of the top and the two sides, with no tunnelling, diffusion or count of equivalent paths. Where two fragments meet, a constant is per site, and is to be multiplied by both coverages. The adsorbate's atoms vibrate harmonically on a rigid slab, with imaginary modes and those under 50 cm⁻¹ raised to that, which understates the entropy of what is loosely bound. They leave out the layer's own vibrations and the entropy of its arrangements.", "°C": [200, 300, 400], "forward": {"rev-vdW-DF2_zero_point_change_to_the_top_eV": -0.1, "rev-vdW-DF2_prefactor_over_the_top_at_300_°C_per_s": "2.6e+12", "log10_rate_constant_per_s": {"rev-vdW-DF2": [-11.3, -7.1, -4.2], "r²SCAN+rVV10": [-13.3, -8.8, -5.6], "optB88-vdW": [-12.7, -8.3, -5.2], "RPBE": [-24.1, -17.7, -13.2], "range": [12.8, 10.6, 9.0], "range_without_RPBE": [2.0, 1.7, 1.4]}}, "backward": {"rev-vdW-DF2_zero_point_change_to_the_top_eV": -0.05, "rev-vdW-DF2_prefactor_over_the_top_at_300_°C_per_s": "4.9e+12", "log10_rate_constant_per_s": {"rev-vdW-DF2": [-8.4, -4.7, -2.1], "r²SCAN+rVV10": [-11.3, -7.1, -4.1], "optB88-vdW": [-8.2, -4.5, -1.9], "RPBE": [-9.8, -5.9, -3.1], "range": [3.1, 2.6, 2.2], "range_without_RPBE": [3.1, 2.6, 2.2]}}, "from_the_gas": {"about": "Of an ideal gas that is trapped at every collision, and then either leaves or takes this step, on 15 sites a nm². It assumes a free way to where the path begins, which may be a ready hole in the layer, so the real chance may be orders of magnitude lower.", "collisions_per_site_and_s_at_10_Pa": [4800.0, 4400.0, 4000.0], "log10_chance_per_collision_if_the_way_in_is_free": {"rev-vdW-DF2": [-23.6, -20.2, -17.7], "r²SCAN+rVV10": [-25.2, -21.4, -18.8], "optB88-vdW": [-23.5, -20.1, -17.6], "RPBE": [-44.6, -37.5, -32.4], "range": [21.1, 17.4, 14.8], "range_without_RPBE": [1.7, 1.3, 1.2]}}}, "in_rev-vdW-DF2": {"apart": {"SiH2I2*": "it lies clear of the slab", "H*": "H to 1 W", "SiHI2*": "Si to 1 Si"}, "along_the_path": {"before": {"eV_against_the_top_on_the_structures_mesh": -1.37, "parting_Si2–H4_Å": 1.48, "bonded": "it lies clear of the slab"}, "top": {"eV_against_the_top_on_the_structures_mesh": 0.0, "parting_Si2–H4_Å": 1.63, "bonded": "Si to 1 Si"}, "after": {"eV_against_the_top_on_the_structures_mesh": -1.29, "parting_Si2–H4_Å": 2.97, "bonded": "Si to 1 Si; H to 1 W"}}, "at_the_top": {"bonds_to_the_slab_Å": {"Si2–Si(s)": [2.41]}, "own_bonds_Å": {"I1–Si2": 2.59, "Si2–H3": 1.5, "Si2–H4": 1.63, "Si2–I5": 2.6}, "bader_charge_e": -0.31, "bader_charges_e": {"I1": -0.42, "Si2": 1.69, "H3": -0.63, "H4": -0.53, "I5": -0.41}, "work_function_eV": {"the_layer_alone": 5.13, "with_it": 5.38}, "wavenumbers_cm-1": "415i 22 34 43 57 99 123 168 260 322 566 692 806 1323 2107", "to_the_nearest_spectators_Å": ["H3–I(l) 2.72", "Si2–I(l) 3.44", "I1–I(l) 3.72"]}}, "notes": ["The two faces' tops are bound in unlike ways, so their difference includes a change of path.", "In RPBE the reactant lies above the free molecule at this structure, so barriers and rates from that state mean little there."], "doubts": ["Some of these results are doubtful; see the notes after them."], "notes_on_the_results": {"doubts": ["SiH2I2*, with the layer, moves an atom of the slab by about 1.39 Å, so it doesn't simply lie on the face as that was cut.", "H*, with the layer, moves an atom of the slab by about 1.42 Å, so it doesn't simply lie on the face as that was cut.", "SiHI2*, with the layer, moves an atom of the slab by about 0.93 Å, so it doesn't simply lie on the face as that was cut.", "In rev-vdW-DF2 2 of 5 starts of SiHI2* on the clean face didn't stay as they were. The lowest of those became SiI2* + H*, 0.41 eV below the given state, which may be short-lived.", "The top, with the layer, moves an atom of the slab by about 1.45 Å, so it doesn't simply lie on the face as that was cut."]}, "run_times": ["a search for a fragment's layers with the learned potential PET-MAD (102 atoms): 2,948 s on 16 vCPUs (AMD EPYC).", "anneals by molecular dynamics, and relaxations with a learned potential, and not DFT (91 atoms): 115 s on one shared H100.", "relaxations with a learned potential, and not DFT (91 atoms): 1 s on one shared H100.", "rev-vdW-DF2 relaxation of a slab in our DFT code, 5 runs (91 atoms): 81 to 141 s each on 16 vCPUs (AMD EPYC, Intel Xeon).", "rev-vdW-DF2 single point on a slab in our DFT code, with a search for lower electronic states, 4 runs (91 to 96 atoms): 22 to 704 s each on 16 vCPUs (AMD EPYC, Intel Xeon).", "a search for a fragment's poses with the learned potential PET-MAD (89 atoms): 413 s on 16 vCPUs (AMD EPYC).", "a search for a step's saddles with the learned potential PET-MAD, 2 runs (89 to 96 atoms): 1,789 to 2,688 s each on 16 vCPUs (AMD EPYC, Intel Xeon).", "a search for a fragment's poses among spectators with the learned potential PET-MAD (96 atoms): 686 s on 16 vCPUs (Intel Xeon).", "rev-vdW-DF2 search for a saddle and its ends in our DFT code, with the learned potential PET-MAD choosing the steps (96 atoms): 1,019 s on 16 vCPUs (AMD EPYC).", "r²SCAN+rVV10 single point on a slab in our DFT code, with a search for lower electronic states, 2 runs (91 to 96 atoms): 123 to 363 s each on 16 vCPUs (AMD EPYC, Intel Xeon).", "optB88-vdW single point on a slab in our DFT code, with a search for lower electronic states, 2 runs (91 to 96 atoms): 58 s each on 16 vCPUs (AMD EPYC, Intel Xeon).", "RPBE single point on a slab in our DFT code, with a search for lower electronic states, 2 runs (91 to 96 atoms): 47 to 130 s each on 16 vCPUs (AMD EPYC, Intel Xeon).", "rev-vdW-DF2 force constants of an adsorbate by finite differences in our DFT code (96 atoms): 1,721 s on 16 vCPUs (Intel Xeon)."]}